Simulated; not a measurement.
{"formula": "Cs2ZrI2Br4", "space_group": "I4/mmm", "property": "band gap", "method": {"name": "HSE06, without phonons or spin–orbit coupling, but for the values that name the coupling", "program": "dft", "known_error": "In our tests on 150 semiconductors to which it gave 1 to 4 eV, HSE06 missed the measured gap by 0.3 eV on average, and was up to about 1 eV too narrow in ionic ones."}, "notes": ["The change that spin–orbit coupling makes to the gap is from HSE06 made self-consistent with it.", "In our tests on 16 gaps under 4 eV, HSE06 with the coupling was 0.2 eV narrower than measured on average, and it can be 1 eV narrower in an ionic crystal.", "Coordinates of k are in the reciprocal axes of the conventional cell."], "structure": {"cell": {"a": 7.865, "c": 11.05}, "sites": [["Cs", "4d", 0, 0.5, 0.25], ["Zr", "2a", 0, 0, 0], ["I", "4e", 0, 0, 0.2602], ["Br", "8h", 0.2362, 0.2362, 0]], "relaxed_in": "r²SCAN+rVV10", "starting_structure": "a calculated one from the Alexandria database"}, "values": {"band_gap_eV": 3.13, "gap_type": "indirect, but nearly direct", "valence_top_at": "Γ", "conduction_bottom_at": "zone-boundary point k = (0.5, 0.5, 0)", "least_direct_gap_eV": 3.15, "least_direct_gap_at": "Γ", "band_gap_with_spin_orbit_eV": 2.89, "gap_type_with_spin_orbit": "direct, or nearly so", "least_direct_gap_with_spin_orbit_eV": 2.89}, "ground_state": {"method": "r²SCAN+rVV10", "program": "dft", "energy_above_hull_meV_per_atom": 7, "band_gap_eV": 2.46, "band_gap_with_spin_orbit_eV": 2.25, "magnetic_order": "none"}, "run_times": {"this_property": ["HSE06 single point with band energies (9 atoms, 3×3×3 k-mesh, bands at 4 k-points): 13 s on 16 vCPUs (AMD EPYC).", "HSE06 single point (9 atoms, 16 k-points): 6 s on 16 vCPUs (AMD EPYC).", "HSE06+SOC single point (9 atoms, 16 k-points): 40 s on 16 vCPUs (AMD EPYC).", "Together these used 16 vCPU-minutes."]}}